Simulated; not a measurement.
{"formula": "Ga4Al2O9", "space_group": "P-3c1", "property": "effective masses", "method": {"name": "r²SCAN without spin–orbit coupling or phonons, as the bare bands' conductivity masses, averaged over each edge's carriers at 300 K", "program": "The DFT code and BoltzTraP2 26.3.1", "known_error": "In our tests against HSE06 with spin–orbit coupling, r²SCAN's mean masses were 8% off for the electrons of 12 semiconductors and 13% off for the holes of nine, which were mostly too light."}, "notes": ["A carrier's mass is the harmonic mean over directions.", "The distance to the next band is the least at one k-point, among the states within 0.1 eV of the edge.", "Coordinates of k are in the reciprocal axes of the conventional cell.", "The remaining notes are on the crystal's structure and ground state.", "The gap in r²SCAN is typically 20 to 30% too narrow, by our tests."], "values": {"electron_mass_mₑ": 0.32, "electron_masses_by_direction_mₑ": {"in the ab plane": 0.31, "along c": 0.33}, "electron_density_of_states_mass_mₑ": 0.31, "effective_density_of_conduction_states_at_300_K_per_cm3": 4.4e+18, "conduction_bottom_at": "Γ", "distance_to_the_next_conduction_band_eV": 1.15, "hole_mass_mₑ": 2.3, "hole_masses_by_direction_mₑ": {"in the ab plane": 2.4, "along c": 2.3}, "hole_density_of_states_mass_mₑ": 7.1, "effective_density_of_valence_states_at_300_K_per_cm3": 4.7e+20, "valence_top_at": "near k = (0.14, 0.14, 0)", "distance_to_the_next_valence_band_eV": 0.0}, "structure": {"cell": {"a": 4.91, "c": 13.298}, "sites": [["Ga", "4d", "1/3", "2/3", 0.0228], ["Ga", "4d", "1/3", "2/3", 0.3121], ["Al", "4c", 0, 0, 0.1482], ["O", "6f", 0.2948, 0, 0.25], ["O", "12g", 0.0287, 0.3517, 0.9153]], "relaxed_in": "r²SCAN", "starting_structure": "a calculated one from the Alexandria database"}, "ground_state": {"method": "r²SCAN", "program": "dft", "energy_above_hull_meV_per_atom": 20, "magnetic_order": "none"}, "run_times": {"this_property": ["r²SCAN single point with band energies, 6 runs (30 atoms, 50 k-points): from 9 s (bands at 31 k-points) to 32 s (bands at 320 k-points) on 16 vCPUs (AMD EPYC), summing to 1.9 min.", "r²SCAN single point with band energies (30 atoms, 50 k-points, bands at 1 k-point): 11 s on 4 vCPUs (AMD EPYC).", "BoltzTraP2, band interpolation and Boltzmann transport (30 atoms, 10 bands, 501 irreducible k-points): 21 s on 4 vCPUs (AMD EPYC).", "Together these used 33 vCPU-minutes."]}}